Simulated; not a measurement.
{"formula": "Ca3La2N4", "space_group": "C2/m", "property": "electric field gradients and quadrupole couplings", "method": {"name": "r²SCAN", "program": "dft", "known_error": "In our tests on 74 crystals, 83 quadrupole couplings of various elements lay typically 10% from the measured ones, and within 25% four times in five, though small ones can be far off."}, "notes": ["The gradients are for atoms at rest. Vzz is the tensor's principal value of largest size. A coupling is the size of eQVzz/h, for the isotope's tabulated quadrupole moment Q (Stone, IAEA, INDC(NDS)-0833, 2021). A site's number counts its element's sites in the structure's order."], "caution": "The crystal's structure or ground state is in some doubt; see the notes after the results.", "structure": {"cell": {"a": 11.854, "b": 3.583, "c": 9.079, "beta": 118.04}, "sites": [["Ca", "2a", 0, 0, 0], ["Ca", "4i", 0.2163, 0, 0.8376], ["La", "4i", 0.3997, 0, 0.6337], ["N", "4i", 0.1974, 0, 0.3037], ["N", "4i", 0.4057, 0, 0.1163]], "relaxed_in": "r²SCAN", "starting_structure": "a calculated one from the Alexandria database"}, "values": {"sites": {"Ca1": {"Vzz_1e21_V_per_m2": 2.26, "asymmetry": 0.35, "isotope": "43Ca", "quadrupole_coupling_size_MHz": 2.23, "highest_NQR_line_MHz": 0.473}, "Ca2": {"Vzz_1e21_V_per_m2": 3.88, "asymmetry": 0.16, "isotope": "43Ca", "quadrupole_coupling_size_MHz": 3.83, "highest_NQR_line_MHz": 0.818}, "La": {"Vzz_1e21_V_per_m2": -35.0, "asymmetry": 0.29, "isotope": "139La", "quadrupole_coupling_size_MHz": 174, "highest_NQR_line_MHz": 37.1}, "N1": {"Vzz_1e21_V_per_m2": 0.67, "asymmetry": 0.16, "Vzz_axis": "at 59° to its shortest bond (to La)", "isotope": "14N", "quadrupole_coupling_size_MHz": 0.332, "highest_NQR_line_MHz": 0.262}, "N2": {"Vzz_1e21_V_per_m2": -2.13, "asymmetry": 0.65, "Vzz_axis": "towards a neighbouring La", "isotope": "14N", "quadrupole_coupling_size_MHz": 1.05, "highest_NQR_line_MHz": 0.962}}}, "ground_state": {"method": "r²SCAN", "program": "dft", "energy_above_hull_meV_per_atom": 78, "magnetic_order": "none"}, "notes_on_the_results": {"notes": ["By Löwdin's projections, N1's p orbital along the axis of Vzz holds 1.37 electrons, and the two across it 1.38 each on average; N2's p orbital along the axis of Vzz holds 1.44 electrons, and the two across it 1.41 each on average. These counts move charge from anions to cations, so they compare only between sites with like neighbours, and to about 0.03 electron. In our tests an imbalance of under 0.2 electron followed the gradient poorly.", "The remaining notes are on the crystal's structure and ground state.", "In r²SCAN, a gap as narrow as this crystal's is often half the real one, or less."]}, "run_times": {"this_property": ["r²SCAN single point with electric field gradients, 2 runs (9 atoms): 16 s (1,152 k-points) and 25 s (2,400 k-points) on 16 vCPUs (AMD EPYC).", "r²SCAN single point (9 atoms, 525 k-points): 11 s on 16 vCPUs (AMD EPYC).", "Together these used 14 vCPU-minutes."]}}